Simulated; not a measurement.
{"formula": "(H3O)I·2H2O", "space_group": "Cc", "property": "electric field gradients and quadrupole couplings", "method": {"name": "r²SCAN+rVV10", "program": "dft", "known_error": "In our tests on 74 crystals, 83 quadrupole couplings of various elements lay typically 10% from the measured ones, and within 25% four times in five, though small ones can be far off."}, "notes": ["The gradients are for atoms at rest. Vzz is the tensor's principal value of largest size. A coupling is the size of eQVzz/h, for the isotope's tabulated quadrupole moment Q (Stone, IAEA, INDC(NDS)-0833, 2021). A site's number counts its element's sites in the structure's order.", "Spin–orbit coupling is left out, which can move the gradients at and beside I. In our tests it moved some heavy elements' by next to nothing, and Bi's in Bi₂Se₃ by over half.", "Our tests had no ²H. Where water or a CH₃, NH₃ or NH₄ group turns, a measured coupling is an average, and can be far smaller.", "The remaining notes are on the crystal's structure and ground state.", "In a crystal of molecules, the gap in r²SCAN+rVV10 was typically 35 to 45% narrower than by G₀W₀ in our tests.", "With spin–orbit coupling a gap in r²SCAN+rVV10 is usually too narrow, so it needn't be nearer the real one than the gap without."], "caution": "Some of these results are doubtful; see the notes after them.", "values": {"sites": {"O1": {"Vzz_1e21_V_per_m2": -13.4, "asymmetry": 0.69, "isotope": "17O", "quadrupole_coupling_size_MHz": 8.3, "highest_NQR_line_MHz": 2.31}, "O2": {"Vzz_1e21_V_per_m2": -13.0, "asymmetry": 0.31, "isotope": "17O", "quadrupole_coupling_size_MHz": 8.02, "highest_NQR_line_MHz": 2.36}, "O3": {"Vzz_1e21_V_per_m2": -13.0, "asymmetry": 0.82, "isotope": "17O", "quadrupole_coupling_size_MHz": 8.02, "highest_NQR_line_MHz": 2.18}, "H1": {"Vzz_1e21_V_per_m2": 0.93, "asymmetry": 0.41, "isotope": "2H", "quadrupole_coupling_size_MHz": 0.064, "highest_NQR_line_MHz": 0.055}, "H2": {"Vzz_1e21_V_per_m2": 3.3, "asymmetry": 0.12, "isotope": "2H", "quadrupole_coupling_size_MHz": 0.228, "highest_NQR_line_MHz": 0.178}, "H3": {"Vzz_1e21_V_per_m2": 2.08, "asymmetry": 0.15, "isotope": "2H", "quadrupole_coupling_size_MHz": 0.144, "highest_NQR_line_MHz": 0.113}, "H4": {"Vzz_1e21_V_per_m2": 3.61, "asymmetry": 0.11, "isotope": "2H", "quadrupole_coupling_size_MHz": 0.249, "highest_NQR_line_MHz": 0.194}, "H5": {"Vzz_1e21_V_per_m2": 3.61, "asymmetry": 0.11, "isotope": "2H", "quadrupole_coupling_size_MHz": 0.25, "highest_NQR_line_MHz": 0.194}, "H6": {"Vzz_1e21_V_per_m2": 3.6, "asymmetry": 0.11, "isotope": "2H", "quadrupole_coupling_size_MHz": 0.248, "highest_NQR_line_MHz": 0.193}, "H7": {"Vzz_1e21_V_per_m2": 3.06, "asymmetry": 0.13, "isotope": "2H", "quadrupole_coupling_size_MHz": 0.212, "highest_NQR_line_MHz": 0.166}, "I": {"Vzz_1e21_V_per_m2": -6.74, "asymmetry": 0.5, "Vzz_axis": "at 69° to the line to its nearest atom, an H", "isotope": "127I", "quadrupole_coupling_size_MHz": 112, "highest_NQR_line_MHz": 32.2}}}, "structure": {"cell": {"a": 12.384, "b": 6.047, "c": 6.251, "beta": 90.26}, "sites": [["O", "4a", 0, 0.1516, 0], ["O", "4a", -0.0004, 0.3434, 0.3466], ["O", "4a", 0.1299, 0.2514, 0.6539], ["H", "4a", 0.0022, 0.2571, 0.1948], ["H", "4a", 0.052, 0.2065, 0.894], ["H", "4a", 0.0557, 0.2911, 0.4557], ["H", "4a", 0.1754, 0.1196, 0.6398], ["H", "4a", 0.1804, 0.3756, 0.667], ["H", "4a", 0.4295, 0.3335, 0.4295], ["H", "4a", 0.428, 0.1786, 0.9152], ["I", "4a", 0.2809, 0.2494, 0.157]], "relaxed_in": "r²SCAN+rVV10", "starting_structure": "a guess, made by putting other elements into another crystal's structure, and relaxing or resizing it with learned potentials"}, "ground_state": {"method": "r²SCAN+rVV10", "program": "dft", "energy_above_hull_meV_per_atom": 0, "magnetic_order": "none"}, "notes_on_the_results": {"notes": ["By Löwdin's projections, I's p orbital along the axis of Vzz holds 1.91 electrons, and the two across it 1.86 each on average. These counts move charge from anions to cations, so they compare only between sites with like neighbours, and to about 0.03 electron. In our tests an imbalance of under 0.2 electron followed the gradient poorly.", "Where the asymmetry is near 1, Vzz's sign and axis say little."]}, "run_times": {"this_property": ["r²SCAN+rVV10 single point with electric field gradients (22 atoms, 162 k-points): 15 s on 16 vCPUs (Intel Xeon).", "r²SCAN+rVV10 single point (22 atoms, 162 k-points): 20 s on 16 vCPUs (Intel Xeon).", "Together these used 9.3 vCPU-minutes."]}}